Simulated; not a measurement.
{"formula": "C26H36MnN2O14", "space_group": "P-1", "property": "Bader charges", "method": {"name": "r²SCAN+rVV10, with Bader's analysis of the density", "program": "our DFT code", "known_error": "In our tests on over 100 crystals, our DFT code's and VASP's mean charges of an element differed by 0.01 e in the median, and by about 0.3 e at most, in perchlorates, where our DFT code's match a calculation with all the electrons."}, "notes": ["Sites are numbered by element in the order of the structure's list, and are given only where an element's atoms differ by 0.05 e or more.", "A Bader charge is not an oxidation state: in a salt it's usually smaller, and in an alloy it also counts how the atoms share the space.", "Our own script averages the atoms' charges, and gives any maximum of the density on a bond between two like atoms of a non-metal or metalloid to those atoms.", "The remaining notes are on the crystal's structure and ground state.", "Without a U, the gap in r²SCAN+rVV10 of a compound with moments on an open d shell can be several times too narrow.", "r²SCAN+rVV10 can choose the wrong magnetic order, or give one to a crystal that really has none."], "caution": "The crystal's structure or ground state is in some doubt; see the notes after the results.", "values": {"mean_charges_e": {"N": -1.33, "H": 0.32, "Mn": 1.59, "C": 0.28, "O": -1.27}, "charges_of_unlike_sites_e": {"H1": 0.63, "H2": 0.64, "H3": 0.63, "H4": 0.07, "H5": 0.08, "H6": 0.06, "H7": 0.1, "H8": 0.63, "H9": 0.63, "H10": 0.08, "H11": 0.62, "H12": 0.08, "H13": 0.66, "H14": 0.05, "H15": 0.63, "H16": 0.1, "H17": 0.06, "H18": 0.09, "C1": 1.68, "C2": -0.03, "C3": -0.01, "C4": -0.03, "C5": -0.03, "C6": -0.03, "C7": 0.49, "C8": 0.48, "C9": 0.57, "C10": -0.01, "C11": 0.55, "C12": -0.04, "C13": -0.02, "O1": -1.3, "O2": -1.28, "O3": -1.3, "O4": -1.29, "O5": -1.29, "O6": -1.17, "O7": -1.25}, "mean_basin_volumes_Å3": {"N": 15.3, "H": 4.1, "Mn": 10.1, "C": 9.8, "O": 17.1}}, "structure": {"cell": {"a": 7.168, "b": 7.496, "c": 13.514, "alpha": 85.7, "beta": 83.25, "gamma": 73.27}, "sites": [["N", "2i", 0.335, 0.763, 0.7524], ["H", "2i", 0.0119, 0.3455, 0.0744], ["H", "2i", 0.0907, 0.6272, 0.0256], ["H", "2i", 0.114, 0.1581, 0.8284], ["H", "2i", 0.1343, 0.5471, 0.409], ["H", "2i", 0.1286, 0.0434, 0.6382], ["H", "2i", 0.1845, 0.2945, 0.54], ["H", "2i", 0.1908, 0.1488, 0.1881], ["H", "2i", 0.197, 0.8091, 0.1463], ["H", "2i", 0.2595, 0.9542, 0.8252], ["H", "2i", 0.2368, 0.8966, 0.318], ["H", "2i", 0.3259, 0.1792, 0.9539], ["H", "2i", 0.3325, 0.6089, 0.5258], ["H", "2i", 0.3645, 0.8371, 0.0616], ["H", "2i", 0.3826, 0.0186, 0.6075], ["H", "2i", 0.3282, 0.3085, 0.0398], ["H", "2i", 0.3985, 0.6035, 0.8816], ["H", "2i", 0.4372, 0.3026, 0.6191], ["H", "2i", 0.4663, 0.3004, 0.8021], ["Mn", "1a", 0, 0, 0], ["C", "2i", 0.1232, 0.52, 0.2121], ["C", "2i", 0.157, 0.4043, 0.3895], ["C", "2i", 0.1562, 0.3671, 0.2902], ["C", "2i", 0.1868, 0.2621, 0.4632], ["C", "2i", 0.1875, 0.1825, 0.2649], ["C", "2i", 0.2162, 0.0396, 0.337], ["C", "2i", 0.216, 0.079, 0.4365], ["C", "2i", 0.2652, 0.9534, 0.6026], ["C", "2i", 0.317, 0.7643, 0.6549], ["C", "2i", 0.3495, 0.6015, 0.6045], ["C", "2i", 0.3875, 0.5988, 0.8026], ["C", "2i", 0.4057, 0.4319, 0.6572], ["C", "2i", 0.4248, 0.4295, 0.7581], ["O", "2i", 0.054, 0.7139, 0.9673], ["O", "2i", 0.0767, 0.6871, 0.2373], ["O", "2i", 0.1444, 0.475, 0.1212], ["O", "2i", 0.1987, 0.0619, 0.8698], ["O", "2i", 0.2321, 0.8961, 0.0943], ["O", "2i", 0.2476, 0.9288, 0.5012], ["O", "2i", 0.4064, 0.2418, 0.9831]], "relaxed_in": "r²SCAN+rVV10", "starting_structure": "a measured one from the Crystallography Open Database"}, "ground_state": {"method": "r²SCAN+rVV10", "program": "our DFT code", "energy_above_hull_meV_per_atom": 146, "magnetic_order": "ferromagnetic", "kind_of_order_is_decided_in_this_method": false}, "notes_on_the_results": {"notes": ["The remaining notes are on the crystal's structure and ground state.", "Its volume ends 7% smaller than in the measured structure from which it began. The calculation leaves out thermal and zero-point expansion.", "The magnetic order is undecided, since the lowest states are too close to rank with confidence. The spins lie 7.2 Å or more apart and hardly couple, so they would be paramagnetic at all but the lowest temperatures."]}, "run_times": {"this_property": ["Our DFT code, r²SCAN+rVV10 single point with Bader charges (79 atoms, 96 k-points, spin-polarised): 2.6 min on 16 vCPUs (AMD EPYC)."]}}